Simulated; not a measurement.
{"formula": "Y6SbTe3Se2", "space_group": "C2/m", "property": "relaxed structure and formation energy", "method": {"name": "r²SCAN+rVV10", "program": "dft"}, "notes": ["A learned potential took the relaxation's first steps, and DFT finished it. No distortion of lower symmetry was looked for, except any that an order of spins or orbitals brings, so the crystal may be unstable against one.", "The values with spin–orbit coupling rest on a further run, with no atom moved. All the others leave it out.", "The hull is built from a list of measured and predicted phases of these elements, in the same method. Most of those were relaxed by a learned potential and then loosely by DFT, which in a few left the potential's cell as it was.", "In our tests the cohesive energies of 22 transition metals missed by 0.4 eV per atom on average, and a compound carries its elements' errors in proportion.", "The states at the Fermi level are averaged over about 0.1 eV.", "A label such as Y1 counts that element's sites, in the structure's order.", "Our list of phases has no other structure of this formula, so none was compared."], "structure": {"cell": {"a": 7.333, "b": 12.699, "c": 7.449, "beta": 109.25}, "sites": [["Y", "4i", 0.2728, 0, 0.7788], ["Y", "8j", 0.2483, 0.1725, 0.2243], ["Sb", "2a", 0, 0, 0], ["Te", "2d", 0, 0.5, 0.5], ["Te", "4h", 0, 0.1627, 0.5], ["Se", "4g", 0, 0.3322, 0]], "relaxed_in": "r²SCAN+rVV10", "before_relaxation": {"source": "a calculated one from the Alexandria database", "space_group": "C2/m", "cell": {"a": 7.366, "b": 12.762, "c": 7.508, "beta": 109.12}, "sites": [["Y", "4i", 0.2745, 0, 0.7803], ["Y", "8j", 0.2486, 0.1727, 0.2241], ["Sb", "2a", 0, 0, 0], ["Te", "2d", 0, 0.5, 0.5], ["Te", "4h", 0, 0.1619, 0.5], ["Se", "4g", 0, 0.332, 0]]}}, "values": {"formation_energy_eV_per_atom": -1.705, "energy_above_hull_meV_per_atom": 37, "cohesive_energy_eV_per_atom": 5.19, "band_gap_eV": 0.0, "states_at_fermi_level_per_eV_per_atom": 0.43, "unenhanced_sommerfeld_coefficient_mJ_per_K2_per_mol_of_atoms": 1.01, "density_g_per_cm3": 6.06, "volume_Å3_per_atom": 27.29, "magnetic_order": "none", "formation_energy_with_spin_orbit_eV_per_atom": -1.7, "band_gap_with_spin_orbit_eV": 0.0, "states_at_fermi_level_with_spin_orbit_per_eV_per_atom": 0.43, "dimensions_of_bonding": 3, "is_polar": false, "nearest_neighbours_Å": {"Y–Se": 2.87, "Y–Sb": 2.98, "Y–Te": 3.06}, "neighbours": {"Y1": "2 Se at 2.87 Å, 1 Sb at 2.98 Å and 3 Te (1 at 3.06 and 2 at 3.14 Å)", "Y2": "2 Se at 2.87 Å, 1 Sb at 2.98 Å and 3 Te (1 at 3.08, 1 at 3.15 and 1 at 3.16 Å)", "Sb": "6 Y at 2.98 Å [octahedron, angles 85 to 95°]", "Te1": "6 Y (2 at 3.06 and 4 at 3.15 Å)", "Te2": "6 Y (2 at 3.08, 2 at 3.14 and 2 at 3.16 Å)", "Se": "6 Y at 2.87 Å"}, "shortest_distances_of_other_pairs_Å": {"Y–Y": 3.84}, "lowest_mixture_of_other_formulas": [{"formula": "Y2TeSe", "space_group": "P6_3/mmc", "share_of_atoms": 0.667, "formation_energy_eV_per_atom": -1.85, "structure_is_by_analogy": true}, {"formula": "Y2SbTe", "space_group": "R-3m", "share_of_atoms": 0.333, "formation_energy_eV_per_atom": -1.527, "structure_is_by_analogy": true}], "energy_above_that_mixture_meV_per_atom": 37}, "notes_on_the_results": {"notes": ["Through its 3 Te and 2 Se, each Y shares edges with 8 Y, and corners with 9 Y (Y–Se/Te–Y 88 to 180°). That count leaves out Sb.", "The formation energy is relative to hcp Y (ferromagnetic in r²SCAN+rVV10, unlike the real metal; the moments lower that metal by about 40 meV per Y atom), rhombohedral Sb, trigonal Te and trigonal Se.", "No lower state came from starting with parallel spins."], "on_the_method": {"known_error": "On compounds with a large volume per atom in our tests, it missed measured formation enthalpies by 0.06 eV per atom and volumes by 1.7% on average. Its competing phases and elements may have used any of our builds. Put on one zero, their energies agreed within 0.13 meV per atom in nine of ten, but about one magnetic run in fifty ended in another state."}}, "run_times": {"relaxation_and_ground_state": ["The learned potential PET-MAD, first guess at the structure, which DFT may not use (12 atoms): 35 s on 4 vCPUs (AMD EPYC).", "r²SCAN+rVV10 single point (12 atoms, 3×3×3 k-mesh, spin-polarised): 20 s on 4 vCPUs (AMD EPYC).", "r²SCAN+rVV10 single point, 4 runs (12 atoms): from 5 s (96 k-points, light settings) to 17 s (256 k-points) on 16 vCPUs (AMD EPYC), summing to 47 s.", "r²SCAN+rVV10 relaxation (12 atoms, 5×5×5 k-mesh, 4 steps): 13 s on 16 vCPUs (AMD EPYC).", "r²SCAN+rVV10 single point with band energies (12 atoms, 135 k-points, bands at 241 k-points): 23 s on 16 vCPUs (AMD EPYC).", "r²SCAN+rVV10 single point with density of states (12 atoms, 63 k-points, 504-point k-mesh for the density of states): 19 s on 16 vCPUs (AMD EPYC).", "r²SCAN+rVV10+SOC single point with density of states (12 atoms, 63 k-points, 504-point k-mesh for the density of states): 63 s on 16 vCPUs (AMD EPYC).", "Together these used 48 vCPU-minutes."]}}